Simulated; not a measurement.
{"formula": "BaNi", "space_group": "P6_3/mmc", "property": "orbital make-up of the electronic states", "method": {"name": "r²SCAN+rVV10, with Löwdin's projections of the states", "program": "our DFT code", "known_error": "In our tests on 61 crystals, our DFT code and VASP agreed within 0.05 eV on a centre and 1 point on a share nine times in ten, but another choice of orbitals often changes a share by 10 to 60% of itself, and typically moves a centre by 0.1 eV, or by 0.3 for an early metal's d and 0.7 for a metal's p."}, "notes": ["Our DFT code projects the states on free atoms' orbitals, made orthogonal by Löwdin's method, and our own script averages over energy, so counts and shares are approximate.", "A shell's centre is the mean energy of the middle 80% of its filled states, over all its element's atoms, and its marks are the means around their 10% and 90% points. Its count includes its share of the bonds, so a formally empty shell has one too.", "Energies are from the Fermi level, and states are counted down to −12 eV, or −17 for Ba 5p. A shell may have gaps between its marks, so its centre is a mean and needn't be a level. Weight in a distant band can pull a mark far out, and the centre too.", "Densities of states are of both spins, and are converged to about 5%, except beside narrow peaks and in dips. Those at the Fermi level are averaged over about 0.1 eV, so beside a steep edge they take in its tail.", "The rest of the states lies in shells that aren't named, such as most elements' outer s, or in no orbital, as between the atoms. Most metals' empty p shells aren't projected on, so their neighbours' counts and shares take in part of that weight.", "The empty d shell of Ba is projected on for the shares, and not for the counts.", "The d shell of Ba is wide enough to take in part of the neighbours' states, so its weight at the Fermi level can be too high.", "These states are calculated without spin–orbit coupling, which would split Ba 5p."], "caution": "The crystal's structure or ground state is in some doubt; see the notes after the results.", "values": {"filled_shells": {"Ba 5p": {"electrons_per_atom": 6.0, "centre_eV": -14.01, "lower_mark_eV": -14.3, "upper_mark_eV": -13.8}, "Ni 3d": {"electrons_per_atom": 9.0, "centre_eV": -1.72, "lower_mark_eV": -2.6, "upper_mark_eV": -0.7}}, "states_at_the_fermi_level_per_eV_per_atom": 0.67, "mean_states_per_eV_per_atom_in_ranges_from_the_fermi_level": {"−1.5 to 0 eV": 1.55, "−0.3 to 0 eV": 0.46, "0 to 0.3 eV": 1.11, "0 to 1.5 eV": 0.95}, "shares_at_the_fermi_level_percent": {"Ba 5d": 52, "Ni 3d": 27, "the rest": 21}, "states_at_the_fermi_level_per_eV_per_atom_of_its_element": {"Ba 5d": 0.69, "Ni 3d": 0.36}}, "structure": {"cell": {"a": 4.182, "c": 16.855}, "sites": [["Ba", "4f", "1/3", "2/3", 0.6276], ["Ni", "2b", 0, 0, 0.25], ["Ni", "2c", "1/3", "2/3", 0.25]], "relaxed_in": "r²SCAN+rVV10", "starting_structure": "a calculated one from the Open Quantum Materials Database"}, "ground_state": {"method": "r²SCAN+rVV10", "program": "our DFT code", "energy_above_hull_meV_per_atom": 39, "magnetic_order": "antiferromagnetic", "kind_of_order_is_decided_in_this_method": false}, "notes_on_the_results": {"notes": ["Within 1.5 eV of the Fermi level the density of states, per eV and atom and averaged over about 0.1 eV, is highest (3.00) at −1.45 eV. It stays above half of that from −2.53 to −0.93 eV, which reaches beyond those 1.5 eV. Within 1.5 eV of the Fermi level it is lowest (0.43) at −0.20 eV.", "The remaining notes are on the crystal's structure and ground state.", "The magnetic order is undecided, since the lowest states are too close to rank with confidence. DFT often gives a metal weak moments that the real one lacks, so this one's may not be real."]}, "run_times": {"this_property": ["Our DFT code, r²SCAN+rVV10 single point with density of states, 2 runs (8 atoms, 300 k-points, 1,296-point k-mesh for the density of states, spin-polarised): 84 to 86 s each on 16 vCPUs (AMD EPYC).", "Of these, the runs added for the analysis of the shells (methods run: r²SCAN+rVV10) used 22 vCPU-minutes.", "Of these, the runs added for the analysis of the Fermi level (methods run: r²SCAN+rVV10) used 23 vCPU-minutes.", "A calculation may also rest on runs that weren't added for it."]}}